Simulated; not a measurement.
{"formula": "LiPb2BrCl4", "space_group": "C2/m", "property": "electric field gradients and quadrupole couplings", "method": {"name": "r²SCAN+rVV10", "program": "dft", "known_error": "In our tests on 74 crystals, 83 quadrupole couplings of various elements lay typically 10% from the measured ones, and within 25% four times in five, though small ones can be far off."}, "notes": ["The gradients are for atoms at rest. Vzz is the tensor's principal value of largest size. A coupling is the size of eQVzz/h, for the isotope's tabulated quadrupole moment Q (Stone, IAEA, INDC(NDS)-0833, 2021). A site's number counts its element's sites in the structure's order.", "Spin–orbit coupling is left out, which can move the gradients at and beside Pb. In our tests it moved some heavy elements' by next to nothing, and Bi's in Bi₂Se₃ by over half.", "We haven't compared a gradient at Pb with measurement, so the known error doesn't cover it.", "The remaining notes are on the crystal's structure and ground state.", "Without spin–orbit coupling, the gap in r²SCAN+rVV10 of a halide of Tl or Pb is typically about 10% too narrow.", "With spin–orbit coupling a gap in r²SCAN+rVV10 is usually too narrow, so it needn't be nearer the real one than the gap without."], "values": {"sites": {"Li": {"Vzz_1e21_V_per_m2": 0.061, "asymmetry": 0.66, "isotope": "7Li", "quadrupole_coupling_size_MHz": 0.059, "highest_NQR_line_MHz": 0.032}, "Pb": {"Vzz_1e21_V_per_m2": 14.5, "asymmetry": 0.17}, "Br": {"Vzz_1e21_V_per_m2": -21.2, "asymmetry": 0.28, "isotope": "79Br", "quadrupole_coupling_size_MHz": 158, "highest_NQR_line_MHz": 80.1}, "Cl1": {"Vzz_1e21_V_per_m2": -3.25, "asymmetry": 0.19, "Vzz_axis": "at 19° to its shortest bond (to Li)", "isotope": "35Cl", "quadrupole_coupling_size_MHz": 6.42, "highest_NQR_line_MHz": 3.23}, "Cl2": {"Vzz_1e21_V_per_m2": -2.08, "asymmetry": 0.09, "Vzz_axis": "at 56° to its shortest bond (to Li)", "isotope": "35Cl", "quadrupole_coupling_size_MHz": 4.12, "highest_NQR_line_MHz": 2.06}}}, "structure": {"cell": {"a": 12.341, "b": 4.041, "c": 8.676, "beta": 113.65}, "sites": [["Li", "2a", 0, 0, 0], ["Pb", "4i", 0.1886, 0, 0.7237], ["Br", "2d", 0, 0.5, 0.5], ["Cl", "4i", 0.1573, 0, 0.3024], ["Cl", "4i", 0.3799, 0, 0.0577]], "relaxed_in": "r²SCAN+rVV10", "starting_structure": "a calculated one from the Alexandria database"}, "ground_state": {"method": "r²SCAN+rVV10", "program": "dft", "energy_above_hull_meV_per_atom": 34, "magnetic_order": "none"}, "notes_on_the_results": {"notes": ["By Löwdin's projections, Cl1's p orbital along the axis of Vzz holds 1.90 electrons, and the two across it 1.80 each on average; Cl2's p orbital along the axis of Vzz holds 1.87 electrons, and the two across it 1.84 each on average. These counts move charge from anions to cations, so they compare only between sites with like neighbours, and to about 0.03 electron. In our tests an imbalance of under 0.2 electron followed the gradient poorly."]}, "run_times": {"this_property": ["r²SCAN+rVV10 single point with electric field gradients (8 atoms, 216 k-points): 35 s on 4 vCPUs (Intel Xeon).", "r²SCAN+rVV10 single point (8 atoms, 216 k-points): 33 s on 4 vCPUs (Intel Xeon).", "Together these used 4.5 vCPU-minutes."]}}